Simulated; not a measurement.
{"formula": "BaGa(BO3)F2", "space_group": "P6_3/m", "property": "point defect", "of": {"defect": "Si on B's site"}, "method": {"name": "HSE06 supercell at one k-point, with the atoms held where r²SCAN left them after a search in PBEsol, and corrected for its size", "program": "VASP 6.6.1, with our DFT code for the band gap and the permittivities, and pydefect 0.10.1 for the correction", "known_error": "Twenty donors' levels were 0.13 eV from measured ones on average, but the eight deeper than 0.1 eV were 0.3 off and the worst 1.2."}, "notes": ["Charges from +1 to −1 were calculated, in a supercell of 64 atoms whose images lie 9.6 Å apart. There, at one mean-value k-point, away from Γ, VASP relaxed seven defect structures with PBEsol, and then, with r²SCAN, the best at each charge that the defect held. A relaxation stops, often at its first step in the second functional, once it is predicted to gain under 4 meV more in the first or 8 meV in the second, and that gain is counted. One that runs out of steps may have up to 50 meV left. The size correction (after Kumagai and Oba) uses a static permittivity of 9.4 to 10.1 by axis.", "Only the nearest neighbours are listed, so longer bonds may be left out.", "The remaining notes are on the crystal's structure and ground state.", "The gap in r²SCAN is typically 20 to 30% too narrow, by our tests."], "caution": "Some of these results are doubtful; see the notes after them.", "structure": {"cell": {"a": 4.894, "c": 9.579}, "sites": [["Ba", "2b", 0, 0, 0], ["Ga", "2c", "1/3", "2/3", 0.25], ["B", "2d", "2/3", "1/3", 0.25], ["O", "6h", 0.3753, 0.0652, 0.25], ["F", "4f", "1/3", "2/3", 0.0457]], "relaxed_in": "r²SCAN", "starting_structure": "a measured one from the Crystallography Open Database"}, "values": {"host_band_gap_eV": 7.21, "stable_charges": [1, -1], "further_charges_may_be_stable": true, "transition_levels": [{"charges": "+1/-1", "above_valence_band_eV": 6.09, "below_conduction_band_eV": 1.12}]}, "ground_state": {"method": "r²SCAN", "program": "our DFT code", "energy_above_hull_meV_per_atom": 0, "magnetic_order": "none"}, "notes_on_the_results": {"notes": ["VASP then ran HSE06 on four of the defect's structures and on the perfect cell, with the atoms held. Those are the states that were stable in r²SCAN or might become so, and the hybrid hasn't tested any other charge. The valence-band top is the perfect cell's highest level, moved by r²SCAN's step from its k-point to the true top, and the gap of 7.2 eV is HSE06's by our DFT code.", "As the Fermi level rises through the gap, the defect's charge goes from +1 to −1. (+1/−1) lies 6.09 eV above the valence-band top and 1.12 eV below the conduction-band bottom. It takes more than one electron at once, but there the charge 0 lies 0.07 eV higher, so near that a negative U isn't shown.", "Counting from the valence-band top, the study from r²SCAN's energies, in the same gap, has (+1/0) at 5.75 eV; (0/−1) unsettled at 6.34 eV. That study's energy at a charge of 0 isn't plain r²SCAN's, whose self-interaction tends to spread a carrier. The trapped electron's energy is taken from its orbital, as calculated in the same structure without that carrier. Not all of that study's levels are settled.", "At a charge of +1, it has 3 O at 1.60 Å and 1 F at 1.68 Å, where B had 3 O at 1.37 Å, and lies 0.4 Å off the site, and one F atom has moved 0.7 Å towards the defect's site. At a charge of −1, it has 3 O at 1.69 Å, where B had 3 O at 1.37 Å, and lies 0.4 Å off the site.", "With self-interaction taken out, the study in r²SCAN traps an electron 1.47 eV from the conduction-band bottom, at a charge of 0. Methods can differ by half an eV or more on such a carrier, even on one structure.", "HSE06 often makes so wide a gap too narrow, by a few tenths of an eV or, in the widest, by over 2 eV, so levels may lie further from one edge or both than is given, and one just inside the true gap may be missed."]}, "run_times": {"this_property": ["Our DFT code, r²SCAN single point (16 atoms, 75 k-points): 12 s on 4 vCPUs (AMD EPYC).", "Our DFT code, HSE06 single point with band energies (16 atoms, 32 k-points, bands at 1 k-point): 29 s on 16 vCPUs (AMD EPYC).", "Our DFT code, r²SCAN single point with band energies (16 atoms, 108 k-points, bands at 4 k-points): 19 s on 4 vCPUs (Intel Xeon).", "Our DFT code, r²SCAN DFPT Γ-point phonons, permittivity and Born charges with their ground state (16 atoms, 75 k-points, further k-points of its own for the field's response): 20 s on 16 vCPUs (AMD EPYC).", "pydefect, finite-size charge corrections, 14 runs: 2 to 3 s each on 4 vCPUs, summing to 31 s.", "Its runs, timed or not, include those on the perfect crystal, and the semilocal search for the defect's structures."]}}